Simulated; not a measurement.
{"formula": "Ca2NiAuN", "space_group": "P4/mmm", "property": "plasma frequency and Fermi velocity", "method": {"name": "r²SCAN", "program": "The DFT code and BoltzTraP2 26.3.1", "known_error": "In our tests on 28 metals, its plasma frequencies missed the measured ones by 13% in the median and were mostly too high, most of all in the magnets Fe and FeSn, at 1.7 and 2.6 times the measured."}, "notes": ["BoltzTraP2 interpolated the bands from 1890 irreducible k-points. The sums over the Fermi surface are at 300 K, without spin–orbit coupling. The plasma frequency is Drude's, unscreened. All electrons are taken to have one mean free path λ, which isn't calculated. Correlations that make electrons heavier are left out.", "These are the figures of the magnetic order that is given, and can change much with that order."], "caution": "The crystal's structure or ground state is in some doubt; see the notes after the results.", "values": {"plasma_frequency_eV": 3.56, "rms_fermi_velocity_1e5_m_per_s": 4.96, "resistivity_times_mean_free_path_1e-16_ohm_m2": 20.5, "lowest_plasma_frequency_eV": 2.68, "highest_plasma_frequency_eV": 4.86, "resistivity_times_mean_free_path_along_best_axis_1e-16_ohm_m2": 12.2, "resistivity_times_mean_free_path_along_worst_axis_1e-16_ohm_m2": 31.1}, "structure": {"cell": {"a": 4.987, "c": 3.596}, "sites": [["Ca", "2e", 0, 0.5, 0.5], ["Ni", "1a", 0, 0, 0], ["Au", "1c", 0.5, 0.5, 0], ["N", "1b", 0, 0, 0.5]], "relaxed_in": "r²SCAN", "starting_structure": "a calculated one from the Alexandria database"}, "ground_state": {"method": "r²SCAN", "program": "dft", "energy_above_hull_meV_per_atom": 23, "magnetic_order": "antiferromagnetic"}, "notes_on_the_results": {"notes": ["The plasma frequency is 2.68 eV in the ab plane and 4.86 along c, with a root mean square of 3.56. On their own k-mesh, these sums have 0.35 states per eV and atom at the Fermi level.", "The resistivity times λ is 31.1 × 10⁻¹⁶ Ω m² in the ab plane and 12.2 along c, with a harmonic mean of 20.5.", "The remaining notes are on the crystal's structure and ground state.", "Only some starts reach its moments, and DFT often gives such a metal moments that the real one lacks, so this one's may not be real."]}, "run_times": {"this_property": ["r²SCAN single point with band energies, 12 runs (10 atoms, 504 k-points, spin-polarised): from 22 s (bands at 54 k-points) to 31 s (bands at 630 k-points) on 16 vCPUs (AMD EPYC), summing to 5.0 min.", "BoltzTraP2, band interpolation and Boltzmann transport, 5 runs (10 atoms, 16 bands): from 7 s (54 irreducible k-points) to 30 s (1,890 irreducible k-points) on 4 vCPUs (Intel Xeon), summing to 60 s.", "Together these used 85 vCPU-minutes."]}}